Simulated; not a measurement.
{"property": "XPS core-level shifts at a defect", "host": "silicon", "formula": "Si", "space_group": "Fd-3m", "defect": "In on a site of Si next to N on a site of Si", "symbol": "In_Si–N_Si(0)", "charge": 0, "series": ["Core-level shifts of In in silicon", "Core-level shifts of N in silicon", "Core-level shifts of the host's atoms around a guest on a site of Si next to N on a site of Si in silicon"], "method": "Every value is calculated by DFT, and not measured, in the plane-wave PAW program VASP 6.6.1. The cell has 216 sites, on a lattice from r²SCAN in our DFT code, with one mean-value k-point, a cutoff of 410 eV and the PAW files In_d, N and Si_GW. The start is the lowest state of this charge in an earlier search of many sites, shapes and spins, in r²SCAN and HSE06. Its relaxation is in the meta-GGA r²SCAN, as a closed shell. That state's bonds, charges and core levels are used to choose at most three atoms, within 5.5 Å of the defect. On that structure, r²SCAN, the screened hybrid HSE06 and the GGA PBEsol give each one's binding energy as the difference of two total energies (ΔSCF), without and with a whole core hole. Its electron leaves the cell, the valence electrons relax, and the atoms and the other core electrons are held. The hole has no spin, and there is no spin–orbit coupling. Such an energy holds a constant of the PAW file, so only its shift is given, from a reference in the same supercell. Our own code aligns each cell with the perfect one by its far atoms' core levels, and takes out the potential of a charged defect's images, as Kumagai and Oba's point charges (Phys. Rev. B 89, 195205) in the crystal's calculated static permittivity. The warm-ups start from neutral atoms' density, which in a charged cell draws a harmless warning from VASP's mixer (BRMIX).", "definitions": "A positive shift is to a higher binding energy. It's that between two peaks of one sample, with one Fermi level, in the limit of few defects. A defect that moves the Fermi level also moves all the peaks together, which isn't counted. A charged defect's own potential is counted, with no screening by free carriers or by a nearby defect of the other sign. The initial-state part is from the Kohn–Sham core level in the ground state, and the screening part is the rest, which is negative where the electrons screen the hole better than at the reference. The final state is the one that an SCF with a closed shell reached, and there are no satellites, widths or intensities. Few atoms lie beside a dilute defect, so a shift doesn't show that its peak could be seen. A small v is a vacancy.", "lab_check": "This method missed its lab check, whose mark was a mean miss of 25%. On 36 shifts of a host's atom with one or two known bonds changed, r²SCAN's mean miss was 0.63 eV, or 56% of the measured shifts' mean size (59% in HSE06 and 52% in PBEsol). Of the 34 that were measured at 0.3 eV or more, it gave 33 the right sign and 1 almost no shift, but it gave the smaller shift of Si–H in silicon the wrong sign. All are lines of O, C, Si, Ge or As, so no metal's line was checked, and none was measured at a lone defect in a bulk crystal. They are of the same bond at a surface, at an interface or in a film, where its strain, screening and charge differ. Our shift was too large in 13 of the 14 where our defect was charged (mostly O–H), and too small in 15 of the 22 where it was neutral. On 6 shifts between two forms of a guest, mostly in heavily doped or implanted samples, r²SCAN's mean miss was 2.55 eV (89%), with every sign right. Most of that miss is from two shifts in SiO₂ between forms of opposite charge, which it made about 2.5 times too large.", "known_error": "In our tests in r²SCAN, a cell about twice as large moved 35 shifts at 16 charged defects by a mean 0.02 eV (1.5% of their mean size) and at most 0.08, and 12 shifts at 6 neutral ones by a mean 0.04 eV (6%) and at most 0.15, at a deep defect in silicon. A cutoff of 600 eV with harder PAW files for the light elements moved 20 shifts by a mean 0.01 eV (0.7%). Like atoms' core levels in the perfect cells differ by up to 0.04 eV, and mostly by under 0.01, so a shift of under 0.1 eV means little. Searching 61 defects again, with three times the random moves, found a lower state at 7 of their 183 stable charges (4%).", "notes": ["With one k-point, atoms that should be alike beside a deep defect in silicon can differ in their places and shifts, and the most shifted of them is the one given. ", "In our tests on a few gas molecules, the frozen core of this PAW file for Si made Si 2p shifts about 10% larger than all-electron ΔSCF's in PySCF with bonds to F or Cl, and about 20% with bonds to O."], "lines": [{"line": "In 3d", "atom": "In1", "which": "the defect's own In", "neighbours_in_r²SCAN": "1 N at 2.51 Å and 3 Si at 2.55 Å", "against": "the line of In_Si(-1) in the same crystal", "shift_eV": {"r²SCAN": 1.11, "HSE06": 1.13, "PBEsol": 0.98}, "agreement_between_methods": "The three methods agree on the sign. They span 0.15 eV, or 14% of their mean size.", "parts_in_r²SCAN_eV": {"initial_state": 0.91, "screening": 0.2}, "alignment_and_images_included_in_r²SCAN_eV": 0.18, "reference_sites_in_r²SCAN": [{"neighbours": "4 Si at 2.52 Å"}]}, {"line": "N 1s", "atom": "N2", "which": "the defect's own N", "neighbours_in_r²SCAN": "3 Si at 1.91 to 1.92 Å and 1 In at 2.51 Å", "against": "the line of N_Si(-1) in the same crystal", "shift_eV": {"r²SCAN": 1.2, "HSE06": 1.26, "PBEsol": 1.09}, "agreement_between_methods": "The three methods agree on the sign. They span 0.17 eV, or 14% of their mean size.", "parts_in_r²SCAN_eV": {"initial_state": 1.36, "screening": -0.16}, "alignment_and_images_included_in_r²SCAN_eV": 0.23, "reference_sites_in_r²SCAN": [{"neighbours": "3 Si at 1.83 Å"}]}, {"line": "Si 2p", "atom": "Si3", "which": "the Si whose bonds the defect changes most, or one of several such, which is on or near a site of its own, 1.9 Å from the nearest part of the defect", "neighbours_in_r²SCAN": "1 N at 1.91 Å and 3 Si at 2.38 to 2.43 Å", "against": "the line of Si in the perfect crystal", "shift_eV": {"r²SCAN": 1.13, "HSE06": 1.17, "PBEsol": 1.02}, "agreement_between_methods": "The three methods agree on the sign. They span 0.15 eV, or 14% of their mean size.", "parts_in_r²SCAN_eV": {"initial_state": 1.1, "screening": 0.03}, "alignment_and_images_included_in_r²SCAN_eV": -0.01, "reference_sites_in_r²SCAN": [{"neighbours": "4 Si at 2.36 Å"}]}], "structure_in_r²SCAN": {"shape": "One In lies on a 4-fold site of Si, with 1 N at 2.51 Å and 3 Si at 2.55 Å. One N lies 0.33 Å from a 4-fold site of Si, with 3 Si at 1.91 to 1.92 Å and 1 In at 2.51 Å. Those two atoms are 2.51 Å apart.", "largest_force_eV_per_Å": 0.02, "triplet_above_the_closed_shell_at_this_structure_and_k_point_eV": 0.97, "nearest_and_most_shifted_atoms": {"columns": "atom, x, y and z (Å from the defect's middle), and initial-state shift (eV; In 3d, N 1s and Si 2p) from its own site in the perfect crystal, or for one of the defect's own atoms from its reference", "rows": ["In1 -0.724 0.723 0.724 +0.91", "N2 0.724 -0.723 -0.724 +1.36", "Si3 1.732 -1.731 0.553 +1.10", "Si4 -0.553 -1.731 -1.732 +1.10", "Si5 1.733 0.556 -1.733 +1.08", "Si6 0.649 2.241 2.242 -0.38", "Si7 -2.242 2.241 -0.648 -0.38", "Si8 -2.244 -0.650 2.244 -0.36", "Si9 0.565 -3.218 -3.219 +0.04", "Si10 3.219 -3.219 -0.565 +0.04", "Si11 3.220 -0.564 -3.219 +0.04", "Si12 0.509 2.088 -3.163 +0.16", "Si13 3.163 2.088 -0.508 +0.16", "Si14 3.163 -0.509 2.088 +0.16", "Si15 -2.088 -0.509 -3.163 +0.16", "Si16 0.511 -3.164 2.089 +0.15"]}, "references": {"In_Si(-1)": "One In lies on a 4-fold site of Si, with 4 Si at 2.52 Å.", "N_Si(-1)": "One N lies 0.76 Å from a 4-fold site of Si, with 3 Si at 1.83 Å."}, "primitive_cell_Å": ["0.0000 2.7221 -2.7221", "-2.7221 -2.7221 0.0000", "0.0000 2.7221 2.7221"], "supercell_matrix": [[-3, -6, -3], [-3, 0, 3], [-3, 0, -3]], "nearest_image_Å": 16.3}, "run_times": ["r²SCAN relaxation in VASP, with core levels and a triplet's single point, 3 runs (216 atoms): 1,166 to 3,261 s each on 16 vCPUs (AMD EPYC).", "r²SCAN relaxation of the perfect cell in VASP, with core levels and Bader charges (216 atoms): 645 s on 16 vCPUs (AMD EPYC).", "r²SCAN single point in VASP, and its Bader charges in critic2 (216 atoms): 600 s on 16 vCPUs (AMD EPYC).", "r²SCAN single points without a core hole and with each, in VASP, from a semilocal warm-up, 4 runs (216 atoms): 972 to 4,070 s each on 16 vCPUs (AMD EPYC).", "HSE06 single point without a core hole, in VASP, from a semilocal warm-up, 4 runs (216 atoms): 1,399 to 2,145 s each on 16 vCPUs (AMD EPYC).", "HSE06 single point with a core hole, in VASP, from a semilocal warm-up, 6 runs (216 atoms): 1,426 to 2,805 s each on 16 vCPUs (AMD EPYC, Intel Xeon).", "PBEsol single points without a core hole and with each, in VASP, from a semilocal warm-up, 4 runs (216 atoms): 415 to 2,454 s each on 16 vCPUs (AMD EPYC, Intel Xeon).", "PBEsol single point without a core hole, in VASP, from a semilocal warm-up (216 atoms): 205 s on 16 vCPUs (AMD EPYC)."]}